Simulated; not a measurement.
{"formula": "AuGa2", "space_group": "Fm-3m", "property": "relaxed structure and ground state", "method": {"name": "r²SCAN", "program": "dft", "spin_orbit_shift_from": {"band gap": "r²SCAN+SOC", "formation energy": "r²SCAN+SOC"}, "in_general": "The crystal is relaxed with density functional theory in a plane-wave PAW code, using r²SCAN, a meta-GGA functional, with spin. DFT starts from a learned potential's guess (PET-MAD or PET-OMat) where that lies near the starting structure, and from the starting structure too where the guess goes far. A few collinear magnetic orders are tried wherever a moment survives, and the relaxation keeps the starting symmetry unless such an order lowers it. All this is at 0 K, for perfectly ordered crystals, without zero-point energy, spin–orbit coupling, a Hubbard U or long-range dispersion forces."}, "structure": {"cell": {"a": 6.099}, "sites": [["Au", "4a", 0, 0, 0], ["Ga", "8c", 0.25, 0.25, 0.25]], "relaxed_in": "r²SCAN", "starting_structure": "a measured one from the Crystallography Open Database", "before_relaxation": {"space_group": "Fm-3m", "cell": {"a": 6.063}, "sites": [["Au", "4a", 0, 0, 0], ["Ga", "8c", 0.25, 0.25, 0.25]]}}, "values": {"volume_Å3_per_atom": 18.91, "density_g_per_cm3": 9.85, "formation_energy_eV_per_atom": -0.225, "cohesive_energy_eV_per_atom": 3.26, "band_gap_eV": 0.0, "formation_energy_with_spin_orbit_eV_per_atom": -0.253, "band_gap_with_spin_orbit_eV": 0.0, "magnetic_order": "none"}, "measured": ["Measured at an unlisted temperature: a = 6.063 Å (Wyckoff, Crystal Structures, volume 1, 1963; COD 9009000). The relaxed volume is 1.8% larger."], "notes_on_the_results": {"notes": ["Relaxed AuGa₂: space group Fm-3m, 3 atoms in the primitive cell, 18.91 Å³ per atom, 9.85 g/cm³", "Neighbours: Au has 8 Ga at 2.64 Å [cube]. Ga has 4 Au at 2.64 Å and 6 Ga at 3.05 Å.", "Formation energy: −0.225 eV per atom, from fcc Au (space group Fm-3m) and α-Ga (space group Cmce).", "Magnetism: no moments. No lower state came from starting with parallel spins.", "Band gap (r²SCAN): none, so it is a metal. The density of states at the Fermi level, averaged over about 0.1 eV, is 0.28 per eV per atom.", "In r²SCAN it is a metal with spin–orbit coupling and without it. The coupling hardly changes the density of states at the Fermi level.", "In r²SCAN the coupling lowers the formation energy by 0.028 eV per atom, to −0.253."]}, "run_times": {"this_calculation": ["r²SCAN single point, 4 runs (3 atoms): from 3 s (8×8×8 k-mesh, spin-polarised, light settings) to 6 s (6×6×6 k-mesh, spin-polarised) on 4 vCPUs, summing to 17 s.", "r²SCAN relaxation, 2 runs (3 atoms, 5 steps): 3 s (9×9×9 k-mesh) and 14 s (16×16×16 k-mesh) on 4 vCPUs.", "r²SCAN single point with band energies (3 atoms, 9×9×9 k-mesh, bands at 132 k-points): 4 s on 4 vCPUs (AMD EPYC 9R45).", "r²SCAN single point with density of states (3 atoms, 13×13×13 k-mesh): 9 s on 4 vCPUs (Intel Xeon Platinum 8259CL).", "r²SCAN+SOC single point with density of states (3 atoms, 13×13×13 k-mesh): 33 s on 4 vCPUs (AMD EPYC 7R43).", "Together these used 5.3 vCPU-minutes."]}}